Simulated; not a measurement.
{"formula": "Y3MgRhIr2Zn2", "space_group": "Amm2", "property": "optical response and colour of a metal", "method": {"name": "r²SCAN", "program": "dft", "known_error": "In our tests on 21 metals, its reflectance near 633 nm missed the measured one by 4 percentage points in the median, but by 19 to 28 in copper, TiN and AuAl₂, and in an earlier test by 38 in VN."}, "notes": ["The spectrum is that of independent particles, without local fields or spin–orbit coupling. The free electrons' damping isn't calculated, but taken as 0.1 eV. The transitions between bands are smeared by 0.1 eV, and their lifetimes, which would smooth peaks and dips, are left out.", "A reflectance is a flat surface's at normal incidence, and the colour is that of its mirror reflection in daylight. They and ε are means over polarisations. The film is free-standing and has that mean ε, and the sunlight is AM1.5G. The sphere is far smaller than the wavelength, and a value for a range is a mean over photon energy.", "The lowest plasmon is taken as the first energy at which ε₁ rises through zero with an ε₂ under 2, or under 5 if that zero is sharp. The strongest peak of energy loss can lie far higher. Over 8 eV ε₁ often grazes zero, so the plasmon can be many eV wide, and another zero could have counted. Its energy hasn't been tested against measurement."], "structure": {"cell": {"a": 3.953, "b": 12.367, "c": 7.115}, "sites": [["Y", "2a", 0, 0, 0], ["Y", "4d", 0, 0.21, 0.3955], ["Mg", "2b", 0.5, 0, 0.3623], ["Rh", "2a", 0, 0, 0.6113], ["Ir", "4e", 0.5, 0.1666, 0.1007], ["Zn", "4e", 0.5, 0.1238, 0.7194]], "relaxed_in": "r²SCAN", "starting_structure": "a calculated one from the Open Quantum Materials Database"}, "values": {"unscreened_plasma_energy_of_free_electrons_eV": 3.66, "least_unscreened_plasma_energy_over_polarisations_eV": 3.33, "polarisation_of_plasmon_and_onset": "along a", "lowest_plasmon_eV": 13.81, "interband_onset_eV": null, "reflectance_percent": {"450 nm": 58, "550 nm": 55, "633 nm": 56, "650 nm": 57}, "permittivity_at_633_nm": {"ε1": -2.0, "ε2": 20}, "interband_ε2": {"0.5 eV": 47, "0.75 eV": 40, "1 eV": 37, "1.25 eV": 40, "1.5 eV": 33, "2 eV": 20, "3 eV": 14, "5 eV": 7.1}, "plasmonic_quality_−ε1/ε2_at_633_nm": 0.1, "colour_CIELAB": {"L*": 79, "a*": 1, "b*": -2, "C*": 2}, "sunlight_absorbed_by_an_opaque_piece_percent": 40, "daylight_through_a_10_nm_film_percent": 22, "width_of_hyperbolic_range_eV": 0.0, "absorption_of_a_small_sphere_in_water_um2_per_um3": {"400 to 700 nm": 14, "700 to 1350 nm": 4.3}, "mean_interband_ε2_from_800_to_2500_nm": 39}, "ground_state": {"method": "r²SCAN", "program": "dft", "energy_above_hull_meV_per_atom": 7, "magnetic_order": "none"}, "notes_on_the_results": {"notes": ["The free electrons' plasma energy is 3.66 eV (4.0 along a, 3.3 along b and 3.6 along c). The plasmon is given for light polarised along a, where the crystal conducts best. That polarisation's ε₁ first rises through zero at 1.00 eV, but with an ε₂ of 27 that is too damped to count as a plasmon. The lowest zero that is sharp, or has little loss, is the plasmon at 13.81 eV.", "For light polarised along a, the ε₂ of the transitions between bands is already over 1 at 0.3 eV, the lowest energy that is looked at, so no onset is given. A clear window, in which it stays under 1 just above the plasmon, is looked for only where the plasmon lies under 5 eV.", "At 633 nm, by axis, ε is 0.31 + 22i along a, −5.0 + 21i along b and −1.1 + 18i along c. Depending on the polarisation, it reflects 55% along a, 59% along b and 53% along c, a contrast of 6 points.", "The absorption of a small sphere of it in water has no strong, clear peak between 0.5 and 5 eV, but rises to 72 μm² per μm³ by 5 eV. The sphere's plasmon needs ε₁ near −3.5 and a small ε₂.", "From 1.93 eV to 2.40 eV, ε₁ is negative for one polarisation and positive for another, and that is the widest of several such stretches. But to count as hyperbolic it has to be larger in size than ε₂ in both, and no such range is 0.05 eV wide. Within that stretch it comes nearest at 2.16 eV, where ε is 1.9 + 22i along a, −4.2 + 20i along b and 0.42 + 19i along c."]}, "run_times": {"this_property": ["r²SCAN single point with independent-particle optics (9 atoms, 360 k-points, 180-point k-mesh for the optics, 142 bands, k·p interpolation between the k-points): 2.0 min on 4 vCPUs (AMD EPYC)."]}}